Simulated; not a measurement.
{"formula": "Y6Pd2N", "space_group": "P2_1/c", "property": "magnetic ground state among collinear orders", "method": {"name": "r²SCAN", "program": "dft", "known_error": "On metals with no moment on V to Ni or in an f shell in our tests, it told rightly whether a magnet has a net moment or is an antiferromagnet in 4 of 7, gave moments to 7 of 18 that have no magnetic order, and made weak magnets' moments several times too large. Its competing phases and elements may have used any of our builds. Put on one zero, their energies agreed within 0.13 meV per atom in nine of ten, but about one magnetic run in fifty ended in another state."}, "notes": ["The moments are spins alone, and a site's is that within a sphere whose radius is about 0.4 of its atom's shortest bond.", "A label such as Y1 counts that element's sites, in the structure's order."], "caution": "Some of these results are doubtful; see the notes after them.", "structure": {"cell": {"a": 6.542, "b": 6.954, "c": 11.528, "beta": 123.68}, "sites": [["Y", "4e", 0.1288, 0.03, 0.2405], ["Y", "4e", 0.2375, 0.6999, 0.0565], ["Y", "4e", 0.3587, 0.1829, 0.0556], ["Pd", "4e", 0.287, 0.0825, 0.7518], ["N", "2a", 0, 0, 0]], "relaxed_in": "r²SCAN", "starting_structure": "a calculated one from the Alexandria database"}, "values": {"magnetic_order": "ferromagnetic", "kind_of_order_is_decided_in_this_method": false, "net_moment_μB_per_formula_unit": 0.81, "magnetisation_T": 0.043, "site_moments_μB": {"Y1": 0.04}, "spin_polarisation_at_fermi_level_percent": -5}, "ground_state": {"method": "r²SCAN", "program": "dft", "energy_above_hull_meV_per_atom": 25}, "notes_on_the_results": {"notes": ["The polarisation is averaged over about 0.1 eV, and is negative since it favours the minority spin.", "The magnetic order is undecided, since a rougher run with opposed spins, which are slight within the atomic spheres, ended near or below parallel spins and wasn't followed up. The values are for the lowest of the other states. The pairs that N bridges at over 140° are Y–N–Y at 4.84 Å (180°) and 4.93 Å (180°). DFT often gives a metal weak moments that the real one lacks, so this one's may not be real.", "No state is clearly lower than this one, of those found from ten collinear starts. One rougher run, whose opposed spins are slight within the atomic spheres, ended 0.6 meV per Y above parallel spins, and isn't counted among the other states."]}}